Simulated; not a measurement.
{"material": "amorphous SiO₂/largely crystalline HfO₂ with an oxide layer of 75% Ta and 25% Gd", "family": "dipole layers between amorphous silica and largely crystalline hafnia", "design": {"dopant": "Gd", "codopant": "Ta", "share": 75}, "added_cations_1e14_per_cm2": {"Gd": 1.81, "Ta": 5.44}, "method": "Learned potentials made this structure. NEP89 quenched the two films, and PET-MAD relaxed them, and then, with every mass set to 25 u, melted the middle of the stack at 5000 K, held it at 3200 K for 4.5 ps, cooled it to 1400 K in 9 ps and then to 100 K, and relaxed it. r²SCAN in VASP at 420 eV (PAW, Γ point, dipole correction) then relaxed it for up to 12 steps, towards 0.12 eV/Å. Atoms tagged 0 stayed where the potentials put them, and those tagged 2 moved as one body. A threshold shift is the vacuum step of a blank, which is the same stack with a layer of HfO₂, less this stack's. The learned potential is poor for open 4f shells, so it melted Y in place of Gd, and only the DFT relaxation tells the two apart. There Gd is trivalent, with its 4f electrons held in the core, so their levels are left out of the gap. Our DFT code has no PAW file of Eu, Gd or Yb with 4f in the core, so VASP calculated these cells. The undoped ones are our DFT code's.", "check_against_measurements": "This method missed its check: for six elements, differences between mean shifts were 0.32 V off, where 0.25 was allowed and predicting no change gives 0.44. That supports a large change's direction, and not its size. The other quantities are unchecked. Measured with Gd alone, in other stacks: about −0.35 V from a cap of unknown dose, though +0.11 V without the gate's silicon overlayer (Caraveo-Frescas et al., Applied Physics Letters, 2012).", "limits": "There is no silicon channel, gate metal or fixed charge, and the layer was put at the interface by hand. The potentials have no explicit long-range electrostatics. PET-MAD's energies favour large dipoles more than r²SCAN's do, so it probably exaggerates differences between layers. The slab's free faces can set its gap. The melt's height is fixed by an assumed volume for each oxide, which the added thickness mostly repeats.", "note": "This is one small glass. Its step scatters from glass to glass by 0.6 to 1.2 V, depending on the layer, so only the mean of many is a prediction. A state's shares are of its weight inside VASP's PAW spheres, and another division would give other shares.", "zero_of_the_shifts": "The blank only adds HfO₂ to HfO₂, which should shift nothing, yet its vacuum step lies 0.26 ± 0.05 V from that of the stack with no layer, for an unknown cause. So the zero of these shifts is unsure by about that much, and those from the blank were mostly more negative than the measured ones. This layer's mean shift is negative from the blank and positive from the stack with no layer, so the calculation doesn't show which way it moves a threshold.", "threshold_shift_of_all_cells_V": {"mean": -0.2, "standard_error": 0.069, "cells": 125, "mean_from_the_stack_with_no_layer": 0.067}, "r2SCAN": {"vacuum_step_hafnia_less_silica_eV": -1.081, "slab_gap_eV": 4.231, "highest_filled_state_shares": {"O": 0.94, "Si": 0.0, "Hf": 0.06, "Gd": 0.0, "Ta": 0.0}, "lowest_empty_state_shares": {"O": 0.13, "Si": 0.0, "Hf": 0.17, "Gd": 0.01, "Ta": 0.7}, "threshold_shift_V": -0.504, "largest_force_left_eV_per_angstrom": 0.301, "dopants": {"Gd": {"effective_coordination_number": 5.4, "oxygen_bond_angstrom": 2.317, "share_of_its_oxygens_on_Si": 0.17, "share_of_its_oxygens_on_Hf": 0.42}, "Ta": {"effective_coordination_number": 4.72, "oxygen_bond_angstrom": 1.933, "share_of_its_oxygens_on_Si": 0.18, "share_of_its_oxygens_on_Hf": 0.64}}, "Si_O_Si_bridges": 45, "oxygens_on_one_Si": 6, "O_O_bonds": 0}, "structure_from_the_learned_potentials": {"cell_angstrom": [10.5, 10.5, 30.0], "elements": "O O Si O O O O Si O O O Si O O O Si O Si Si O O O O O O O Si O Si Si O O O Si O O Si O Si O Si O O O O Si O O Si O Si O O O O Si O O Si O O Si Si O O Si Si O Si Si O O O Hf O Hf O Hf Hf Hf Hf Hf O O O O O Hf O O O O O O O Hf O Hf O Hf O Hf O O Hf O Hf O Hf O O O Hf O O O O Hf O O O O O Hf O Hf Hf O O O Hf O Hf O O O O Hf O Hf O O O O O O O O O Gd O O Ta O O Ta O O O Ta O O O O Ta Ta Gd O Ta O", "tags": "01110110011110011111010011011001010100000110011000001100011110110000110111122212122222121112121122212221112212111122212212121121121111112222212111111111111111111111111111", "positions_angstrom": [[8.967, 6.445, 8.516], [6.875, 3.648, 11.296], [1.651, 4.073, 12.356], [5.075, 6.727, 10.122], [9.405, 0.626, 8.402], [9.263, 7.539, 12.79], [9.285, 4.719, 10.582], [9.169, 3.607, 6.647], [5.308, 5.463, 5.689], [5.417, 3.588, 13.665], [7.408, 9.753, 13.569], [7.936, 6.867, 12.168], [3.977, 8.218, 11.957], [7.286, 8.563, 8.28], [1.901, 3.538, 7.929], [10.333, 1.656, 12.34], [8.159, 0.11, 10.993], [2.085, 4.392, 9.305], [9.435, 0.02, 9.944], [2.7, 9.292, 9.837], [4.008, 9.13, 7.769], [3.685, 4.672, 9.403], [6.119, 5.39, 8.121], [0.86, 5.498, 9.19], [3.2, 0.233, 11.739], [6.823, 1.59, 12.902], [3.455, 10.267, 8.764], [8.092, 5.325, 12.7], [2.783, 9.168, 11.449], [6.698, 5.622, 6.569], [3.082, 10.198, 5.607], [0.01, 0.864, 10.881], [2.336, 0.606, 7.941], [7.111, 0.138, 12.228], [7.866, 4.524, 6.222], [1.029, 2.648, 12.795], [9.377, 0.523, 6.776], [7.292, 7.122, 6.214], [1.704, 3.716, 6.327], [3.676, 7.601, 5.474], [1.979, 0.696, 6.346], [1.438, 8.527, 12.096], [6.402, 7.311, 12.514], [3.804, 6.419, 7.653], [4.608, 0.813, 9.287], [4.312, 4.808, 13.783], [5.715, 10.298, 11.477], [8.884, 2.026, 6.323], [8.414, 7.812, 9.191], [9.402, 3.874, 8.232], [4.685, 5.792, 8.844], [0.396, 0.261, 6.198], [1.914, 3.757, 10.787], [2.81, 4.116, 13.584], [2.661, 4.949, 5.764], [9.754, 5.168, 9.137], [0.123, 4.007, 5.965], [0.863, 5.477, 12.528], [5.954, 2.827, 12.339], [4.412, 5.694, 12.445], [7.88, 7.218, 10.589], [7.172, 8.71, 6.646], [8.387, 4.069, 11.726], [4.696, 2.315, 11.473], [8.358, 9.813, 6.277], [4.127, 9.036, 6.152], [3.829, 6.07, 6.07], [2.122, 2.226, 5.77], [5.007, 7.012, 11.726], [4.543, 0.8, 10.977], [5.762, 9.239, 5.98], [9.567, 8.916, 9.607], [2.161, 6.857, 14.469], [5.392, 2.422, 16.642], [0.326, 9.94, 16.892], [3.813, 9.466, 22.992], [0.312, 5.584, 24.472], [2.06, 1.629, 24.095], [2.044, 8.123, 15.943], [7.308, 4.222, 23.002], [5.62, 5.925, 20.403], [2.061, 6.881, 24.1], [9.051, 5.632, 22.52], [7.313, 8.029, 24.526], [9.049, 0.381, 22.509], [0.311, 8.027, 24.522], [3.793, 9.783, 20.863], [0.311, 4.218, 22.997], [3.648, 3.341, 17.011], [8.922, 4.852, 18.79], [5.329, 8.261, 14.995], [5.564, 8.351, 22.711], [3.836, 4.568, 20.9], [2.06, 5.631, 22.516], [0.326, 9.752, 20.675], [7.324, 3.384, 19.017], [7.308, 2.776, 24.524], [7.31, 9.467, 22.992], [9.057, 3.105, 22.708], [9.032, 0.732, 20.399], [9.06, 8.351, 22.708], [0.31, 9.466, 22.993], [7.305, 0.334, 24.466], [10.455, 5.453, 15.346], [3.805, 8.537, 19.076], [9.168, 2.308, 18.909], [9.056, 1.631, 24.094], [5.559, 3.105, 22.71], [2.05, 0.654, 20.367], [5.562, 5.633, 22.518], [3.802, 1.832, 20.537], [7.323, 7.144, 20.61], [7.341, 8.62, 19.094], [7.293, 9.799, 20.835], [3.812, 0.332, 24.465], [2.062, 3.102, 22.705], [0.311, 2.775, 24.517], [9.038, 6.049, 20.452], [5.558, 0.382, 22.506], [3.811, 8.026, 24.522], [7.319, 4.559, 20.817], [2.061, 8.352, 22.708], [5.636, 0.662, 15.716], [5.562, 6.88, 24.105], [7.044, 3.316, 16.99], [3.71, 3.388, 19.187], [5.559, 1.627, 24.095], [0.342, 6.828, 20.918], [3.859, 7.054, 20.578], [0.303, 0.334, 24.465], [5.509, 0.651, 20.371], [5.686, 7.262, 18.732], [0.261, 8.88, 18.68], [7.945, 6.175, 16.496], [1.9, 2.306, 18.922], [5.397, 2.017, 18.588], [7.308, 5.585, 24.482], [9.06, 6.882, 24.104], [3.808, 2.774, 24.524], [3.811, 4.218, 22.999], [2.058, 0.379, 22.512], [0.299, 1.775, 20.662], [3.811, 5.584, 24.474], [8.943, 9.978, 18.855], [2.078, 4.841, 19.129], [7.212, 8.841, 16.838], [0.298, 4.128, 17.443], [2.434, 9.978, 15.14], [9.173, 7.448, 18.84], [1.754, 3.995, 15.809], [5.535, 9.788, 18.909], [4.5, 5.358, 15.259], [9.684, 5.853, 16.986], [5.508, 4.578, 18.9], [9.105, 2.733, 12.254], [0.747, 0.228, 15.227], [2.249, 9.975, 18.754], [1.131, 1.973, 15.634], [0.536, 7.31, 17.133], [2.07, 6.149, 20.496], [0.308, 8.591, 14.665], [7.222, 1.826, 20.401], [0.143, 4.372, 20.816], [10.229, 0.598, 13.563], [0.618, 7.311, 13.317], [6.505, 9.566, 15.285], [5.703, 6.682, 16.556], [3.633, 7.838, 17.134], [0.284, 3.311, 19.239], [1.911, 7.613, 19.273]]}, "structure_after_r2SCAN": {"cell_angstrom": [10.5, 10.5, 30.0], "elements": "O O Si O O O O Si O O O Si O O O Si O Si Si O O O O O O O Si O Si Si O O O Si O O Si O Si O Si O O O O Si O O Si O Si O O O O Si O O Si O O Si Si O O Si Si O Si Si O O O Hf O Hf O Hf Hf Hf Hf Hf O O O O O Hf O O O O O O O Hf O Hf O Hf O Hf O O Hf O Hf O Hf O O O Hf O O O O Hf O O O O O Hf O Hf Hf O O O Hf O Hf O O O O Hf O Hf O O O O O O O O O Gd O O Ta O O Ta O O O Ta O O O O Ta Ta Gd O Ta O", "tags": "01110110011110011111010011011001010100000110011000001100011110110000110111122212122222121112121122212221112212111122212212121121121111112222212111111111111111111111111111", "positions_angstrom": [[8.967, 6.445, 8.516], [6.839, 3.688, 11.188], [1.652, 4.035, 12.316], [5.06, 6.818, 10.045], [9.405, 0.626, 8.402], [9.141, 7.618, 12.749], [9.267, 4.822, 10.592], [9.169, 3.607, 6.647], [5.308, 5.463, 5.689], [5.444, 3.632, 13.573], [7.343, 9.853, 13.525], [7.832, 6.932, 12.15], [3.905, 8.248, 11.932], [7.286, 8.563, 8.28], [1.901, 3.538, 7.929], [10.269, 1.722, 12.257], [8.117, 0.108, 10.9], [2.089, 4.403, 9.289], [9.428, 0.006, 9.917], [2.661, 9.313, 9.826], [4.008, 9.13, 7.769], [3.688, 4.68, 9.417], [6.119, 5.39, 8.121], [0.86, 5.498, 9.19], [3.139, 0.23, 11.74], [6.832, 1.634, 12.78], [3.455, 10.267, 8.764], [7.963, 5.378, 12.666], [2.672, 9.162, 11.445], [6.698, 5.622, 6.569], [3.082, 10.198, 5.607], [-0.026, 0.88, 10.847], [2.336, 0.606, 7.941], [7.092, 0.149, 12.143], [7.866, 4.524, 6.222], [1.053, 2.587, 12.717], [9.377, 0.523, 6.776], [7.292, 7.122, 6.214], [1.704, 3.716, 6.327], [3.676, 7.601, 5.474], [1.979, 0.696, 6.346], [1.374, 8.442, 12.075], [6.309, 7.393, 12.488], [3.804, 6.419, 7.653], [4.608, 0.813, 9.287], [4.331, 4.856, 13.595], [5.673, 10.314, 11.445], [8.884, 2.026, 6.323], [8.414, 7.812, 9.191], [9.402, 3.874, 8.232], [4.685, 5.792, 8.844], [0.396, 0.261, 6.198], [1.888, 3.747, 10.748], [2.876, 4.102, 13.473], [2.661, 4.949, 5.764], [9.754, 5.168, 9.137], [0.123, 4.007, 5.965], [0.849, 5.383, 12.672], [5.938, 2.848, 12.232], [4.39, 5.705, 12.257], [7.813, 7.245, 10.566], [7.172, 8.71, 6.646], [8.327, 4.153, 11.681], [4.64, 2.324, 11.447], [8.358, 9.813, 6.277], [4.127, 9.036, 6.152], [3.829, 6.07, 6.07], [2.122, 2.226, 5.77], [4.954, 7.097, 11.64], [4.476, 0.796, 10.975], [5.762, 9.239, 5.98], [9.578, 8.902, 9.599], [2.01, 6.96, 14.706], [5.162, 3.27, 16.115], [0.068, 10.281, 16.711], [3.493, 10.291, 22.558], [-0.008, 6.41, 24.038], [1.74, 2.454, 23.662], [1.779, 8.54, 15.885], [6.989, 5.047, 22.568], [5.305, 6.707, 19.995], [1.742, 7.706, 23.666], [8.732, 6.457, 22.087], [6.994, 8.855, 24.093], [8.729, 1.206, 22.075], [-0.009, 8.852, 24.089], [3.514, 10.584, 20.48], [-0.009, 5.044, 22.564], [3.311, 3.965, 16.675], [8.595, 5.55, 18.409], [5.025, 8.89, 14.831], [5.244, 9.176, 22.278], [3.504, 5.362, 20.456], [1.74, 6.456, 22.083], [0.071, 10.51, 20.326], [6.952, 4.087, 18.621], [6.989, 3.602, 24.091], [6.991, 10.293, 22.558], [8.738, 3.93, 22.275], [8.693, 1.497, 20.001], [8.74, 9.176, 22.274], [-0.01, 10.292, 22.56], [6.986, 1.16, 24.033], [10.063, 6.132, 14.922], [3.564, 9.354, 18.718], [8.805, 3.028, 18.529], [8.737, 2.456, 23.661], [5.239, 3.93, 22.277], [1.765, 1.423, 19.931], [5.242, 6.459, 22.085], [3.495, 2.618, 20.105], [7.013, 7.922, 20.3], [7.001, 9.398, 18.758], [6.96, 10.609, 20.453], [3.493, 1.157, 24.031], [1.743, 3.927, 22.272], [-0.009, 3.6, 24.084], [8.654, 6.796, 20.034], [5.238, 1.207, 22.073], [3.492, 8.851, 24.089], [6.975, 5.33, 20.389], [1.741, 9.177, 22.274], [5.43, 1.392, 15.48], [5.243, 7.706, 23.671], [6.853, 4.0, 16.619], [3.428, 4.136, 18.733], [5.239, 2.453, 23.661], [-0.04, 7.689, 20.199], [3.564, 7.83, 20.192], [-0.017, 1.159, 24.031], [5.196, 1.466, 19.956], [5.438, 8.054, 18.428], [-0.134, 9.348, 18.562], [7.598, 6.865, 16.061], [1.583, 3.113, 18.562], [5.146, 2.882, 18.199], [6.988, 6.41, 24.049], [8.74, 7.707, 23.67], [3.488, 3.599, 24.091], [3.491, 5.043, 22.565], [1.738, 1.204, 22.078], [-0.037, 2.531, 20.244], [3.491, 6.409, 24.04], [8.677, 10.647, 18.57], [1.841, 5.678, 18.597], [6.972, 9.551, 16.616], [-0.107, 4.746, 17.019], [2.233, 10.388, 15.047], [8.683, 8.115, 18.376], [1.469, 4.592, 15.481], [5.249, 10.6, 18.51], [4.652, 5.423, 15.048], [9.286, 6.474, 16.646], [5.194, 5.43, 18.408], [9.092, 2.84, 12.183], [0.578, 0.696, 15.152], [2.1, 10.797, 18.361], [0.823, 2.467, 15.539], [0.23, 7.721, 16.992], [1.798, 6.892, 20.026], [0.232, 8.841, 14.482], [6.907, 2.598, 20.044], [-0.09, 5.213, 20.388], [10.006, 0.749, 13.511], [0.41, 7.336, 13.427], [6.22, 10.207, 15.089], [5.387, 7.211, 16.308], [3.422, 8.33, 16.926], [-0.076, 4.032, 18.862], [1.714, 8.447, 18.887]]}, "run_times": ["melt and quench of 2 cells with the learned potential PET-MAD, 64 runs (170 atoms): 2,797 to 6,468 s each on 4 vCPUs (AMD EPYC, Intel Xeon).", "r²SCAN relaxation in VASP, 127 runs (170 atoms): 1,144 to 11,300 s each on 16 vCPUs (AMD EPYC, Intel Xeon).", "HSE06 single point in VASP, 4 runs (170 atoms): 1,618 to 2,633 s each on 16 vCPUs (AMD EPYC)."]}